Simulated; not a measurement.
{"material": "amorphous Si₅₀Ti₅₀ oxide", "family": "optical oxide films and glasses", "design": {"base": "Ti", "second": "Si", "second_percent": 50, "third": null, "third_percent": 0, "fourth": null, "fourth_percent": 0}, "nominal_atomic_percent": {"O": 66.67, "Si": 16.67, "Ti": 16.67}, "method": "One cell of this glass, which learned potentials quenched from the melt and DFT then relaxed. One cell's values scatter about the glass's. Springs kept the hot anions from pairing. So fast a quench leaves more disorder than a real glass has, and the composition may really crystallise or unmix. VASP then calculated the cells in r²SCAN+rVV10 at one k-point, without spin. A cell counts as relaxed if no force is over 0.15 eV/Å. A learned potential proposes how the ions follow a strain or a field, and directions in which it slides are pinned. That can leave one cell's modulus a fifth too high. The moduli are Voigt's averages, an upper bound. Neighbours are counted within 1.32 times the cation's usual distance to its three nearest anions, and their means are over the cations. The mean bond length averages each kind of bond's median. The formation energy is from the elements' crystals and molecules, whose runs had their own cutoff and k-meshes, with no correction. The electrons' responses are plain r²SCAN's. The spectrum is of independent electrons on a finer mesh, with the empty bands raised by HSE06's shift. Tauc's line is fitted where α is 30,000 to 200,000 per cm, and no gap is given where it ends well below the cells' lowest transitions. The index is at 633 nm, from ε∞ in a finite field, with that spectrum's dispersion.", "check_against_measurements": {"summary": "Against measurements on dense films and bulk glasses of oxides and oxynitrides, this method's mean error, and its root-mean-square error in a change, were: density 1% low and 5% (45 cases); Young's modulus 18% low and 21% (29 cases); index 1% high and 3% (34 cases); dielectric constant κ 3% low and 37% (76 cases); Tauc gap 13% low and 23% (31 cases, and 1 with no value). Over amorphous materials of all sorts, they were 1% high and 2% for 50 bond lengths, and 1% high and 13% for 53 coordination numbers. No formation energy or thermal conductivity was compared.", "properties": {"density": {"bar": "met", "least_change_taken_as_resolved": "12%"}, "Young's modulus": {"bar": "missed, with an error in a change of 21% (23% among films), against a bar of 11% and 64% for predicting no change", "least_change_taken_as_resolved": "26%"}, "refractive index": {"bar": "missed, with an error in a change of 4.1% among films, against a bar of 3.5% and 19% for predicting no change", "least_change_taken_as_resolved": "7%"}, "dielectric constant κ": {"bar": "missed, with an error in a change of 37% (45% among films), against a bar of 15% and 90% for predicting no change", "least_change_taken_as_resolved": "57%"}, "Tauc gap": {"bar": "missed, with an error in a change of 23%, against a bar of 9% and 39% for predicting no change", "least_change_taken_as_resolved": "26%"}, "mean bond length": {"bar": "missed, with an error in a change of 2.7% among films, against a bar of 2% and 22% for predicting no change", "least_change_taken_as_resolved": "4%"}, "mean coordination number": {"bar": "missed, with an error in a change of 13% (15% among films), against a bar of 10% and 69% for predicting no change", "least_change_taken_as_resolved": "17%"}}}, "atoms_in_the_cell": {"O": 68, "Si": 17, "Ti": 17}, "density_g_per_cm3": 2.753, "youngs_modulus_gpa": 68.608, "mean_coordination": 4.382, "mean_bond_length_angstrom": 1.735, "formation_energy_ev_per_atom": -3.097, "static_dielectric_constant": 8.089, "refractive_index": 1.807, "tauc_gap_ev": 4.699, "bulk_modulus_gpa": 45.723, "shear_modulus_gpa": 27.445, "electronic_dielectric_constant": 3.149, "hse06_gap_between_levels_at_gamma_ev": 4.591, "failures": [], "structure_from_the_learned_potential": {"cubic_cell_side_angstrom": 11.246, "positions_angstrom": {"O": [[3.012, 7.994, 8.062], [0.698, 9.143, 1.36], [6.675, 6.015, 4.644], [5.219, 2.12, 10.646], [4.321, 1.228, 2.331], [4.485, 6.697, 10.576], [10.358, 1.926, 10.323], [2.398, 6.979, 5.825], [7.005, 1.676, 8.108], [1.021, 10.771, 7.783], [4.311, 8.742, 5.766], [6.891, 2.18, 1.615], [7.704, 11.188, 3.009], [8.247, 0.292, 0.016], [9.809, 1.489, 3.792], [0.276, 4.76, 10.951], [2.729, 4.519, 9.895], [0.794, 5.379, 4.668], [9.057, 4.728, 0.846], [3.34, 5.707, 3.777], [2.437, 5.549, 1.104], [9.354, 2.215, 1.335], [11.065, 6.972, 2.695], [2.162, 1.753, 6.898], [10.711, 8.806, 9.305], [6.834, 1.992, 4.288], [9.388, 0.199, 8.437], [10.773, 10.237, 3.584], [5.48, 3.738, 5.802], [9.986, 6.193, 8.699], [2.42, 3.392, 3.047], [7.505, 9.376, 5.259], [5.612, 10.333, 1.373], [0.682, 11.099, 10.934], [7.076, 6.221, 11.085], [3.942, 10.034, 3.44], [7.273, 9.157, 10.746], [1.189, 0.978, 3.228], [5.082, 3.59, 3.091], [5.809, 4.582, 9.584], [11.22, 4.314, 2.482], [4.314, 2.751, 8.323], [1.85, 1.868, 9.771], [2.583, 9.226, 10.695], [4.105, 1.967, 5.028], [2.78, 4.386, 6.079], [0.816, 2.229, 0.912], [2.793, 10.945, 1.278], [2.659, 10.731, 5.671], [7.083, 10.301, 8.277], [7.978, 6.699, 2.202], [4.81, 6.464, 6.883], [5.08, 9.048, 9.346], [7.322, 7.728, 8.594], [8.111, 0.456, 6.193], [9.36, 8.152, 4.109], [9.962, 9.394, 6.551], [9.602, 7.114, 0.063], [8.613, 7.176, 6.177], [5.154, 4.675, 0.918], [1.469, 6.841, 10.191], [7.431, 5.074, 7.392], [9.499, 5.281, 4.107], [8.988, 9.305, 1.622], [0.211, 0.555, 5.593], [3.307, 2.883, 0.718], [7.877, 2.759, 10.317], [5.362, 11.03, 5.366]], "Si": [[8.882, 1.752, 11.07], [5.396, 2.767, 4.458], [11.094, 0.517, 4.017], [1.545, 0.334, 6.471], [1.777, 5.396, 10.878], [10.993, 5.577, 3.478], [1.66, 10.047, 0.462], [3.641, 7.576, 6.647], [4.266, 10.844, 2.071], [4.027, 10.156, 5.058], [5.609, 5.569, 10.853], [0.621, 1.447, 10.736], [7.893, 0.372, 7.8], [8.425, 6.203, 0.718], [6.681, 9.077, 9.248], [8.916, 8.676, 5.582], [2.331, 5.566, 5.066]], "Ti": [[6.081, 5.402, 6.204], [10.843, 7.134, 9.986], [7.07, 11.107, 4.882], [3.551, 2.835, 6.578], [10.612, 10.134, 8.083], [7.522, 10.162, 0.96], [3.362, 2.842, 9.989], [5.267, 2.667, 1.283], [2.31, 1.889, 2.14], [3.5, 4.686, 2.298], [10.507, 8.801, 2.487], [8.196, 1.662, 2.912], [3.602, 8.091, 9.756], [10.588, 3.749, 0.963], [8.276, 6.55, 3.958], [8.4, 6.505, 7.876], [6.324, 2.825, 9.35]]}}, "structure_relaxed_by_dft": {"cubic_cell_side_angstrom": 11.279, "positions_angstrom": {"O": [[3.088, 7.964, 8.132], [0.658, 9.177, 1.327], [6.708, 6.011, 4.648], [5.221, 2.154, 10.675], [4.327, 1.22, 2.319], [4.584, 6.766, 10.592], [10.396, 1.86, 10.375], [2.432, 6.986, 5.866], [6.952, 1.612, 8.15], [1.046, 10.8, 7.804], [4.314, 8.783, 5.824], [6.899, 2.199, 1.619], [7.71, 11.241, 3.007], [8.24, 0.279, 0.001], [9.838, 1.481, 3.784], [0.313, 4.539, 11.003], [2.752, 4.587, 9.928], [0.784, 5.455, 4.683], [9.108, 4.745, 0.927], [3.328, 5.73, 3.768], [2.401, 5.557, 1.09], [9.358, 2.19, 1.326], [11.06, 6.985, 2.677], [2.163, 1.766, 6.908], [10.634, 8.976, 9.342], [6.836, 2.004, 4.281], [9.455, 0.335, 8.395], [10.815, 10.269, 3.588], [5.494, 3.75, 5.795], [9.998, 6.276, 8.721], [2.428, 3.408, 3.059], [7.518, 9.415, 5.241], [5.634, 10.341, 1.383], [0.786, 11.113, 10.906], [7.127, 6.176, 11.125], [4.002, 10.072, 3.483], [7.326, 9.159, 10.784], [1.221, 0.984, 3.291], [5.073, 3.596, 3.078], [5.822, 4.585, 9.601], [0.005, 4.31, 2.515], [4.301, 2.782, 8.341], [1.837, 1.948, 9.813], [2.609, 9.157, 10.761], [4.108, 1.973, 5.032], [2.779, 4.388, 6.059], [0.807, 2.135, 0.969], [2.815, 10.907, 1.308], [2.663, 10.774, 5.677], [7.278, 10.272, 8.277], [7.985, 6.757, 2.209], [4.863, 6.473, 6.877], [5.16, 9.207, 9.344], [7.306, 7.7, 8.64], [8.112, 0.488, 6.177], [9.401, 8.166, 4.143], [9.954, 9.454, 6.565], [9.61, 7.144, 0.075], [8.586, 7.22, 6.21], [5.133, 4.686, 0.895], [1.27, 6.802, 10.26], [7.478, 5.051, 7.409], [9.516, 5.303, 4.103], [9.004, 9.34, 1.653], [0.196, 0.544, 5.623], [3.294, 2.89, 0.725], [7.908, 2.75, 10.322], [5.379, 11.075, 5.434]], "Si": [[8.902, 1.729, 11.082], [5.396, 2.778, 4.453], [11.132, 0.517, 4.036], [1.549, 0.339, 6.486], [1.706, 5.374, 10.909], [11.019, 5.593, 3.478], [1.69, 10.039, 0.456], [3.681, 7.579, 6.684], [4.289, 10.86, 2.091], [4.048, 10.197, 5.104], [5.643, 5.574, 10.876], [0.642, 1.433, 10.783], [7.938, 0.394, 7.792], [8.458, 6.21, 0.75], [6.77, 9.107, 9.268], [8.922, 8.709, 5.602], [2.334, 5.592, 5.069]], "Ti": [[6.132, 5.397, 6.212], [10.782, 7.295, 9.991], [7.071, 11.145, 4.879], [3.554, 2.848, 6.59], [10.626, 10.25, 8.065], [7.541, 10.177, 0.965], [3.362, 2.896, 10.017], [5.268, 2.679, 1.278], [2.319, 1.892, 2.17], [3.484, 4.71, 2.282], [10.534, 8.829, 2.495], [8.217, 1.672, 2.907], [3.753, 8.18, 9.784], [10.611, 3.713, 1.02], [8.297, 6.582, 3.963], [8.407, 6.505, 7.897], [6.334, 2.825, 9.375]]}}, "run_times": ["melt and quench on the learned potential PET-MAD-S 1.6 (with VASP's single points, to correct its pressure), 6 runs (102 atoms): 4,018 to 7,160 s each on 4 vCPUs (AMD EPYC, Intel Xeon).", "r²SCAN+rVV10 relaxation in VASP, 6 runs (102 atoms): 560 to 3,394 s each on 16 vCPUs (AMD EPYC, Intel Xeon).", "r²SCAN response to a field in VASP, 4 runs (102 atoms): 904 to 2,586 s each on 16 vCPUs (AMD EPYC, Intel Xeon).", "r²SCAN+rVV10 force constants in VASP, 4 runs (102 atoms): 724 to 992 s each on 16 vCPUs (AMD EPYC, Intel Xeon).", "r²SCAN+rVV10 elastic constants in VASP, 6 runs (102 atoms): 1,266 to 1,731 s each on 16 vCPUs (AMD EPYC, Intel Xeon).", "HSE06 levels in VASP, 4 runs (102 atoms): 173 to 267 s each on 16 vCPUs (AMD EPYC).", "r²SCAN optical spectrum in VASP, 4 runs (102 atoms): 593 to 902 s each on 16 vCPUs (AMD EPYC, Intel Xeon).", "r²SCAN response to a field in VASP (again, by damped steps, as the Born charges had missed their sum rule), 2 runs (102 atoms): 1,893 to 3,681 s each on 16 vCPUs (AMD EPYC, Intel Xeon)."]}